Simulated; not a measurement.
{"formula": "AlP", "space_group": "F-43m", "property": "relaxed structure and ground state", "method": {"name": "optB86b-vdW", "program": "VASP 6.6.1", "in_general": "The crystal is relaxed with density functional theory in VASP, a plane-wave PAW code, using optB86b-vdW, a nonlocal van der Waals functional, with spin. DFT starts from a learned potential's guess (PET-MAD or PET-OMat) where that lies near the starting structure, and from the starting structure too where the guess goes far. A few collinear magnetic orders are tried wherever a moment survives, and the relaxation keeps the starting symmetry unless such an order lowers it. All this is at 0 K, for perfectly ordered crystals, without zero-point energy, spin–orbit coupling or a Hubbard U. VASP gives the energies, forces and stresses, and our own optimiser moves the atoms and the cell, with the stress corrected for the finite cutoff."}, "values": {"volume_Å3_per_atom": 20.69, "density_g_per_cm3": 2.33, "formation_energy_eV_per_atom": -0.661, "band_gap_eV": 1.62, "least_direct_gap_eV": 3.19, "magnetic_order": "none"}, "structure": {"cell": {"a": 5.49}, "sites": [["Al", "4a", 0, 0, 0], ["P", "4c", 0.25, 0.25, 0.25]], "relaxed_in": "optB86b-vdW", "starting_structure": "a measured one from the Crystallography Open Database", "before_relaxation": {"space_group": "F-43m", "cell": {"a": 5.451}, "sites": [["Al", "4a", 0, 0, 0], ["P", "4c", 0.25, 0.25, 0.25]]}}, "measured": ["Measured at an unlisted temperature: a = 5.451 Å (Wyckoff, Crystal Structures, volume 1, 1963; COD 9008831). That cell is probably in the old kX units, and so may be 0.2% too short. The relaxed volume is 2.2% larger."], "notes_on_the_results": {"notes": ["Relaxed AlP: space group F-43m, 2 atoms in the primitive cell, 20.69 Å³ per atom, 2.33 g/cm³", "Neighbours: Al has 4 P at 2.38 Å [AlP₄ tetrahedron]. P has 4 Al at 2.38 Å. The shortest Al–Al distance is 3.88 Å.", "Formation energy: −0.661 eV per atom, from fcc Al (space group Fm-3m) and black P (space group Cmce; measured enthalpies start from red P or else from white P, which lies higher).", "Magnetism: no moments survive from a start with parallel spins.", "Band gap (optB86b-vdW): 1.62 eV, indirect, from Γ to X. The least direct gap is 3.19 eV, at Γ."]}, "run_times": {"this_calculation": ["The learned potential PET-MAD, first guess at the structure, which DFT may not use (2 atoms): 13 s on 4 vCPUs (AMD EPYC).", "VASP, optB86b-vdW single point, 2 runs (2 atoms): 7 s (5×5×5 k-mesh, spin-polarised, light settings) and 7 s (8×8×8 k-mesh) on 16 vCPUs (AMD EPYC).", "The learned potential PET-OMat, finite-difference Hessian to precondition DFT's relaxation (2 atoms): 9 s on 4 vCPUs (AMD EPYC).", "VASP, optB86b-vdW relaxation (2 atoms, 5×5×5 k-mesh, 3 steps): 13 s on 16 vCPUs (AMD EPYC).", "VASP, optB86b-vdW single point with band energies (2 atoms, 6×6×6 k-mesh, bands at 121 k-points): 19 s on 16 vCPUs (AMD EPYC).", "Together these used 14 vCPU-minutes."]}}